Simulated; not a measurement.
{"material": "Pmmn Ag₃Sn(100) on I4/mcm CoSn₂(100)", "family": "joints between two conductors", "design": {"substrate": "CoSn2", "film": "Ag3Sn", "fit": 1}, "method": "One abrupt interface between two stoichiometric slabs in vacuum, at 0 K, with the film strained to the substrate. Indices are on the axes of each space group's standard setting. Each crystal was relaxed beforehand in r²SCAN+rVV10 in VASP. The learned potential PET-MAD ranked its faces and endings, and with D3 chose the arrangement, and but for magnetic metals and some other magnets set the film's thinning and inner displacements and each slab's far face, which DFT holds as they are. r²SCAN+rVV10 in our DFT code (PAW, 480 eV, dipole correction) relaxed up to 6 Å on each side of the interface, and the same atoms of each slab alone, for up to three pairs of endings. The values are those of the pair with the highest work of separation less the cost of its two cuts, which is the potential's less what the bare slabs gain in DFT.", "check_against_measurements": {"summary": "The works were compared with published values for 30 pairs. The 6 pairs of solid elements, whose values rest on estimated surface energies, were 0.27 J/m² off (root mean square), but the 24 of a metal on a carbide, nitride or boride, mostly measured as liquid drops and then raised by 28% (the median by which the solid metals' calculated surface energies exceed their liquids' measured surface tensions), were 1.3 J/m² too high on average, and their differences hardly beat predicting none (1.15 against 1.26 J/m²). The work functions of 41 faces, nearly all of elements, were 0.31 eV off, and 0.11 eV too low on average. Works between other compounds, and the distance, are unchecked. About a fifth of the library was added after this comparison: most of its magnets, ordered alloys and semimetals, every crystal of over 24 atoms, and those with Pr, Nd or a noble gas.", "properties": {"work of separation": {"bar": "missed, with an error in a change of 1.18 J/m², against a bar of 0.45 and 1.44 for predicting no change", "least_change_taken_as_resolved": "1.45 J/m²"}, "contact potential": {"bar": "missed, with an error in a change of 0.41 eV, against a bar of 0.30 and 0.82 for predicting no change", "least_change_taken_as_resolved": "0.45 eV"}}}, "warnings": ["Nothing tests how far the two crystals would react in time, or whether this interface could be grown. Other faces, endings or oxygen contents can give very different values."], "substrate": {"formula": "CoSn2", "space_group": "I4/mcm", "lattice_lengths_A": [6.29, 6.29, 5.416], "face": "(100)", "cells_in_the_ending": 1, "outer_planes_before_relaxing": "Sn₂, Co₂ at 1.0 Å, Sn₂ at 2.1 Å", "on_the_relaxed_bare_face": "each element's outermost atom lies at a depth of 0.0 Å for Sn and 1.4 Å for Co", "bare_work_function_eV": 4.42}, "film": {"formula": "Ag3Sn", "space_group": "Pmmn", "lattice_lengths_A": [4.764, 6.022, 5.165], "face": "(100)", "cells_in_the_ending": 1, "outer_planes_before_relaxing": "Ag₃Sn, Ag₃Sn at 2.4 Å", "on_the_relaxed_bare_face": "each element's outermost atom lies at a depth of 0.0 Å for Sn and 0.2 Å for Ag", "note": "The lattice lengths are the unstrained crystal's, and the bare levels the strained film's.", "bare_work_function_eV": 4.47}, "fit": "1 cell of Ag₃Sn(100) on 1 of CoSn₂(100), with [001] along [001], in 34.1 Å² and 44 atoms; the film is strained by +4.9% and +4.5% in the plane and −4.3% along its normal", "values": {"work_of_separation_J_per_m2": 1.54, "shortest_distance_across_A": 2.76, "contact_potential_eV": 0.05}, "standard_errors": {}, "definitions": {"work_of_separation_J_per_m2": "The energy to part the interface into two relaxed slabs, with the film still strained.", "shortest_distance_across_A": "The shortest distance between an atom of the substrate and one of the film.", "contact_potential_eV": "The film's work function less the substrate's, on the bare faces that join."}, "search": ["the learned potential PET-MAD, with D3's dispersion, relaxed 32 placings, and has a work of separation of 1.70 J/m² for this one", "CoSn₂ ends, before relaxing and in one cell of its face, in Sn₂, Co₂ at 1.0 Å, Sn₂ at 2.1 Å", "Ag₃Sn ends, before relaxing and in one cell of its face, in Ag₃Sn, Ag₃Sn at 2.4 Å"], "other_endings": [], "bonding": "shortest distance across 2.76 Å (Sn–Co, the film's atom first); contacts within 1.17 times their covalent radii and 0.7 Å of both atoms' shortest: Sn–Co 5.9 per nm² at 2.76–2.89 Å, Ag–Sn 17.6 per nm² at 2.77–3.17 Å, Ag–Co 5.9 per nm² at 2.86–2.96 Å, Sn–Sn 5.9 per nm² at 2.98–3.17 Å", "structure": {"cell_A": [[5.416, 0.0, 0.0], [0.0, 6.29, 0.0], [0.0, 0.0, 35.84]], "symbols": "Sn Sn Co Co Sn Sn Sn Sn Co Co Sn Sn Sn Sn Co Co Sn Sn Sn Sn Co Co Sn Sn Ag Ag Ag Sn Ag Ag Ag Sn Ag Ag Ag Sn Ag Ag Ag Sn Ag Ag Ag Sn", "substrate_atoms": 24, "positions_from_the_learned_potential_A": [[2.71, 4.79, 6.59], [5.41, 1.49, 6.58], [1.35, 3.14, 7.96], [4.06, 3.14, 7.96], [2.71, 1.0, 8.47], [5.41, 5.28, 8.47], [5.41, 2.02, 9.83], [2.71, 4.26, 9.82], [4.06, 6.29, 10.82], [1.35, 6.29, 10.82], [5.42, 4.19, 11.84], [2.71, 2.1, 11.84], [2.71, 5.24, 12.89], [0.0, 1.05, 12.89], [1.35, 3.15, 13.96], [4.07, 3.14, 13.96], [2.71, 1.06, 14.93], [0.0, 5.23, 14.94], [0.01, 2.08, 16.13], [2.71, 4.2, 16.07], [4.04, 6.28, 16.95], [1.37, 6.28, 16.97], [5.41, 4.39, 18.05], [2.75, 1.98, 17.99], [1.78, 2.26, 28.98], [4.35, 0.62, 29.0], [4.36, 3.91, 29.0], [1.72, 5.41, 29.26], [5.31, 5.41, 26.77], [2.56, 0.62, 26.78], [2.56, 3.91, 26.78], [5.25, 2.26, 26.81], [1.73, 2.26, 24.5], [4.36, 0.69, 24.5], [4.36, 3.83, 24.5], [1.68, 5.41, 24.5], [5.26, 5.36, 22.05], [2.64, 0.78, 21.91], [2.6, 4.04, 22.36], [5.34, 2.04, 22.3], [1.35, 3.02, 20.14], [5.32, 0.72, 19.35], [4.05, 3.24, 20.18], [2.63, 5.61, 19.37]], "relaxed_positions_A": [[2.71, 4.79, 6.59], [5.41, 1.49, 6.58], [1.35, 3.14, 7.96], [4.06, 3.14, 7.96], [2.71, 1.0, 8.47], [5.41, 5.28, 8.47], [5.41, 2.02, 9.83], [2.71, 4.26, 9.82], [4.06, 6.29, 10.82], [1.35, 6.29, 10.82], [5.42, 4.19, 11.84], [2.71, 2.1, 11.84], [2.71, 5.24, 12.89], [0.0, 1.05, 12.89], [1.35, 3.14, 13.98], [4.08, 3.14, 13.95], [2.71, 1.06, 14.95], [0.01, 5.23, 14.97], [0.02, 2.08, 16.15], [2.72, 4.21, 16.07], [4.05, 6.28, 16.97], [1.38, 6.28, 17.01], [5.42, 4.39, 18.08], [2.77, 1.98, 18.02], [1.72, 2.29, 29.03], [4.3, 0.64, 29.05], [4.31, 3.93, 29.04], [1.66, 5.44, 29.3], [5.26, 5.44, 26.81], [2.51, 0.64, 26.82], [2.51, 3.93, 26.83], [5.2, 2.29, 26.85], [1.68, 2.29, 24.55], [4.3, 0.72, 24.55], [4.31, 3.85, 24.55], [1.63, 5.43, 24.55], [5.21, 5.36, 22.12], [2.61, 0.81, 21.98], [2.56, 4.1, 22.39], [5.31, 2.04, 22.35], [1.36, 2.97, 20.19], [5.28, 0.69, 19.46], [4.06, 3.28, 20.24], [2.62, 5.63, 19.39]], "largest_force_eV_per_A": 0.017}, "run_times": ["structure search with the learned potential PET-MAD and D3 (44 atoms): 105 s on 16 vCPUs (AMD EPYC).", "r²SCAN+rVV10 relaxation of a slab in our DFT code, 3 runs (20 to 44 atoms): 78 to 211 s each on 16 vCPUs (AMD EPYC, Intel Xeon).", "r²SCAN+rVV10 single point of a slab in our DFT code, 3 runs (20 to 44 atoms): 37 to 116 s each on 16 vCPUs (Intel Xeon)."]}